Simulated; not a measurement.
{"formula": "Rb2CaInBr5", "space_group": "Cmc2_1", "property": "relaxed structure and formation energy", "method": {"name": "r²SCAN+rVV10", "program": "dft"}, "notes": ["A learned potential took the relaxation's first steps, and DFT finished it. No distortion of lower symmetry was looked for, except any that an order of spins or orbitals brings, so the crystal may be unstable against one.", "The hull is built from a list of measured and predicted phases of these elements, in the same method. Most of those were relaxed by a learned potential and then loosely by DFT, which in a few left the potential's cell as it was.", "A label such as Rb1 counts that element's sites, in the structure's order.", "The formation energy is relative to bcc Rb, fcc Ca, fcc In and solid Br₂.", "Our list of phases has no other structure of this formula, so none was compared.", "The gap of a halide in r²SCAN+rVV10 is typically 25 to 35% too narrow, by our tests."], "values": {"formation_energy_eV_per_atom": -1.776, "energy_above_hull_meV_per_atom": 68, "cohesive_energy_eV_per_atom": 3.32, "band_gap_eV": 2.54, "gap_is_direct": true, "least_direct_gap_eV": 2.54, "density_g_per_cm3": 3.65, "volume_Å3_per_atom": 36.7, "magnetic_order": "none", "dimensions_of_bonding": 3, "is_polar": true, "nearest_neighbours_Å": {"Ca–Br": 2.82, "In–Br": 3.03, "Rb–Br": 3.32}, "neighbours": {"Rb1": "6 Br at 3.32 to 3.51 Å", "Rb2": "8 Br at 3.45 to 3.71 Å", "Ca": "6 Br at 2.82 to 2.96 Å [CaBr₆ octahedron, angles 85 to 95°]", "In": "5 Br at 3.03 to 3.49 Å", "Br1": "1 Ca at 2.82 Å, 2 In at 3.13 Å and 2 Rb at 3.45 and 3.51 Å", "Br2": "2 Ca at 2.96 Å (95° apart) and 3 Rb (1 at 3.42 and 2 at 3.71 Å)", "Br3": "2 Ca at 2.95 Å, 1 In at 3.18 Å and 1 Rb at 3.59 Å", "Br4": "1 Ca at 2.85 Å, 4 Rb (2 at 3.48 and 2 at 3.56 Å) and 1 In at 3.49 Å", "Br5": "1 In at 3.03 Å and 4 Rb (2 at 3.32 and 2 at 3.47 Å)"}, "lowest_mixture_of_other_formulas": [{"formula": "RbCaBr3", "space_group": "Cmcm", "share_of_atoms": 0.463, "formation_energy_eV_per_atom": -2.219, "structure_is_by_analogy": true}, {"formula": "RbInBr3", "space_group": "P-3", "share_of_atoms": 0.278, "formation_energy_eV_per_atom": -1.4, "structure_is_by_analogy": true}, {"formula": "Rb4CaBr6", "space_group": "R-3c", "share_of_atoms": 0.204, "formation_energy_eV_per_atom": -2.101, "structure_is_from": "Alexandria"}, {"formula": "In", "share_of_atoms": 0.056}], "energy_above_that_mixture_meV_per_atom": 68}, "structure": {"cell": {"a": 4.36, "b": 19.778, "c": 15.322}, "sites": [["Rb", "4a", 0, 0.0803, 0], ["Rb", "4a", 0, 0.1409, 0.3466], ["Ca", "4a", 0, 0.2273, 0.6144], ["In", "4a", 0, 0.4588, 0.1942], ["Br", "4a", 0, 0.0907, 0.5623], ["Br", "4a", 0, 0.2526, 0.986], ["Br", "4a", 0, 0.3017, 0.2383], ["Br", "4a", 0, 0.3663, 0.6631], ["Br", "4a", 0, 0.4931, 0.8817]], "relaxed_in": "r²SCAN+rVV10", "before_relaxation": {"source": "a calculated one from the Alexandria database", "space_group": "Cmc2_1", "cell": {"a": 4.527, "b": 19.963, "c": 15.968}, "sites": [["Rb", "4a", 0, 0.0758, 0], ["Rb", "4a", 0, 0.1365, 0.3464], ["Ca", "4a", 0, 0.234, 0.6108], ["In", "4a", 0, 0.4495, 0.1971], ["Br", "4a", 0, 0.0941, 0.5679], ["Br", "4a", 0, 0.2492, 0.9886], ["Br", "4a", 0, 0.2909, 0.2291], ["Br", "4a", 0, 0.3737, 0.6578], ["Br", "4a", 0, 0.4945, 0.8797]]}}, "notes_on_the_results": {"notes": ["Through its 6 Br, Ca shares edges with 2 Ca and 2 In, and a corner with 1 In. Through its 5 Br, In shares edges with 2 Ca, and corners with 1 Ca and 2 In (In–Br–In 88°). That count leaves out Rb.", "No moments survive from a start with parallel spins.", "The band gap is direct, at the zone-boundary point k = (0.5, 0.5, 0). The valence bands are as high at a point near k = (0.52, 0, 0), to within 0.01 eV. Here k is in the reciprocal axes of the conventional cell."], "on_the_method": {"known_error": "On compounds with a large volume per atom in our tests, it missed measured formation enthalpies by 0.06 eV per atom and volumes by 1.7% on average. Its competing phases and elements may have used any of our builds. Put on one zero, their energies agreed within 0.13 meV per atom in nine of ten, but about one magnetic run in fifty ended in another state."}}, "run_times": {"relaxation_and_ground_state": ["The learned potential PET-MAD, first guess at the structure, which DFT may not use (18 atoms): 11 s on 4 vCPUs (AMD EPYC).", "r²SCAN+rVV10 single point (18 atoms, 20 k-points, spin-polarised): 29 s on 16 vCPUs (Intel Xeon).", "r²SCAN+rVV10 relaxation, 2 runs (18 atoms): 18 s (80 k-points, 2 steps) and 26 s (20 k-points, 7 steps) on 16 vCPUs (Intel Xeon).", "r²SCAN+rVV10 single point with band energies, 2 runs (18 atoms, 20 k-points): 12 s (bands at 13 k-points) and 21 s (bands at 30 k-points) on 16 vCPUs (Intel Xeon).", "Together these used 29 vCPU-minutes."]}}